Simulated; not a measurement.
{"formula": "Ca2Cu3AgSn4", "space_group": "P-4m2", "property": "Bader charges", "method": {"name": "r²SCAN, with Bader's analysis of the density", "program": "our DFT code", "known_error": "In our tests on over 100 crystals, our DFT code's and VASP's mean charges of an element differed by 0.01 e in the median, and by about 0.3 e at most, in perchlorates, where our DFT code's match a calculation with all the electrons."}, "notes": ["Sites are numbered by element in the order of the structure's list, and are given only where an element's atoms differ by 0.05 e or more.", "A Bader charge is not an oxidation state: in a salt it's usually smaller, and in an alloy it also counts how the atoms share the space.", "Our own script averages the atoms' charges, and gives any maximum of the density on a bond between two like atoms of a non-metal or metalloid to those atoms.", "Electrons between the atoms, as in an electride, count as an atom's unless the density has a maximum there.", "The values leave out spin–orbit coupling.", "The remaining notes are on the crystal's structure and ground state.", "r²SCAN puts grey tin, the reference for Sn, about 0.1 eV per atom too far below white tin, the metal (against the real difference in Mehl et al., arXiv:2010.07168). So a metal's formation energy can be about 0.1 eV too high for each Sn atom, as our fit to measured intermetallics also finds, with a wide scatter. That changes its energy above the hull only where elemental Sn is a competing phase."], "values": {"mean_charges_e": {"Ca": 1.43, "Cu": -0.43, "Ag": -0.52, "Sn": -0.26}, "charges_of_unlike_sites_e": {"Cu1": -0.28, "Cu2": -0.51, "Sn1": -0.15, "Sn2": -0.15, "Sn3": -0.36}, "mean_basin_volumes_Å3": {"Ca": 15.2, "Cu": 18.7, "Ag": 22.6, "Sn": 27.2}}, "structure": {"cell": {"a": 4.457, "c": 10.974}, "sites": [["Ca", "2g", 0, 0.5, 0.2424], ["Cu", "1a", 0, 0, 0], ["Cu", "2g", 0, 0.5, 0.6326], ["Ag", "1b", 0.5, 0.5, 0], ["Sn", "1c", 0.5, 0.5, 0.5], ["Sn", "1d", 0, 0, 0.5], ["Sn", "2g", 0, 0.5, 0.8622]], "relaxed_in": "r²SCAN", "starting_structure": "a calculated one from the Alexandria database"}, "ground_state": {"method": "r²SCAN", "program": "our DFT code", "energy_above_hull_meV_per_atom": 42, "magnetic_order": "none"}, "run_times": {"this_property": ["Our DFT code, r²SCAN single point with Bader charges (10 atoms, 384 k-points): 50 s on 4 vCPUs (AMD EPYC)."]}}